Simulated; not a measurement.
{"formula": "Pd7SnSe2", "space_group": "I4/mmm", "property": "band gap", "method": {"name": "HSE06, without phonons or spin–orbit coupling", "program": "dft", "known_error": "In our tests HSE06 closed several narrow gaps, of up to 0.3 eV, and an optical one of 0.75 eV. A zero can also be false where the real crystal has a lower symmetry."}, "notes": ["The calculation keeps the crystal's symmetry, so it could miss a gap that needs orbitals or charges to order, or atoms to pair."], "structure": {"cell": {"a": 4.124, "c": 20.003}, "sites": [["Pd", "2a", 0, 0, 0], ["Pd", "4d", 0, 0.5, 0.25], ["Pd", "8g", 0, 0.5, 0.0952], ["Sn", "2b", 0, 0, 0.5], ["Se", "4e", 0, 0, 0.1721]], "relaxed_in": "r²SCAN", "starting_structure": "a calculated one from the Alexandria database"}, "values": {"band_gap_eV": 0.0, "band_gap_with_spin_orbit_eV": null}, "ground_state": {"method": "r²SCAN", "program": "dft", "energy_above_hull_meV_per_atom": 83, "band_gap_eV": 0.0, "band_gap_with_spin_orbit_eV": 0.0, "magnetic_order": "none"}, "notes_on_the_results": {"notes": ["HSE06 with spin–orbit coupling wasn't run, since so plain a metal would have no gap with it either."]}, "run_times": {"this_property": ["HSE06 single point with band energies (10 atoms, 147 k-points, bands at 10 k-points): 57 s on 16 vCPUs (Intel Xeon).", "HSE06 single point (10 atoms, 147 k-points): 26 s on 16 vCPUs (AMD EPYC).", "Together these used 22 vCPU-minutes."]}}